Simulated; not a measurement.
{"formula": "BaMnIn2I6", "space_group": "R3", "property": "relaxed structure and formation energy", "method": {"name": "r²SCAN+U+rVV10 (U = 1.7 eV on Mn)", "program": "our DFT code", "known_error": "On oxides and halides with a U in our tests, it missed measured formation enthalpies by 0.03 eV per atom and volumes by 2% on average. Its competing phases and elements may have used any of our builds. Put on one zero, their energies agreed within 0.13 meV per atom in nine of ten, but about one magnetic run in fifty ended in another state."}, "notes": ["A learned potential took the relaxation's first steps, and DFT finished it. No distortion of lower symmetry was looked for, except any that an order of spins or orbitals brings, so the crystal may be unstable against one.", "The values with spin–orbit coupling rest on a further run, with no atom moved and the spins started along c. All the others leave it out. In our tests on six compounds, our DFT code and VASP differed by 0.01 eV per atom on average in the coupling's effect on the formation energy.", "The hull is built from a list of measured and predicted phases of these elements, in the same method. Most of those were relaxed by a learned potential and then loosely by DFT, which in a few left the potential's cell as it was.", "The energies of the metals with a U, and of O₂, F₂ and Cl₂, each have a shift that is fitted to measured formation enthalpies.", "A label such as In1 counts that element's sites, in the structure's order.", "The formation energy is relative to bcc Ba, Mn's fitted energy, fcc In and solid I₂.", "Our list of phases has no other structure of this formula, so none was compared.", "Its gap is called direct or indirect in the zone of the magnetic cell, which is twice as large as the crystal's primitive cell and folds its bands.", "In our tests on five chlorides and bromides, the gap in r²SCAN with a U was up to 1.5 eV too narrow.", "r²SCAN+U+rVV10 can choose the wrong magnetic order, or give one to a crystal that really has none."], "caution": "Some of these results are doubtful; see the notes after them.", "values": {"formation_energy_eV_per_atom": -0.986, "energy_above_hull_meV_per_atom": 105, "band_gap_eV": 2.86, "gap_is_direct": false, "least_direct_gap_eV": 2.96, "density_g_per_cm3": 4.55, "volume_Å3_per_atom": 43.16, "magnetic_order": "antiferromagnetic", "kind_of_order_is_decided_in_this_method": false, "net_moment_μB_per_formula_unit": 0.0, "formation_energy_with_spin_orbit_eV_per_atom": -0.969, "band_gap_with_spin_orbit_eV": 2.79, "dimensions_of_bonding": 3, "is_polar": true, "nearest_neighbours_Å": {"Mn–I": 2.9, "Ba–I": 3.38, "In–I": 3.42}, "neighbours": {"Ba": "6 I (3 at 3.38 and 3 at 3.43 Å) [BaI₆ octahedron, angles 84 to 100°]", "Mn": "6 I (3 at 2.90 and 3 at 2.95 Å) [MnI₆ octahedron, angles 87 to 94°]", "In1": "6 I (3 at 3.44 and 3 at 3.49 Å)", "In2": "6 I (3 at 3.42 and 3 at 3.57 Å)", "I1": "1 Mn at 2.90 Å, 1 Ba at 3.43 Å and 2 In at 3.49 and 3.57 Å", "I2": "1 Mn at 2.95 Å, 1 Ba at 3.38 Å and 2 In at 3.42 and 3.44 Å"}, "lowest_mixture_of_other_formulas": [{"formula": "InI", "space_group": "Cmcm", "share_of_atoms": 0.4, "formation_energy_eV_per_atom": -0.522, "structure_is_from": "the Materials Project"}, {"formula": "MnI2", "space_group": "P-3m1", "share_of_atoms": 0.3, "formation_energy_eV_per_atom": -0.848, "structure_is_from": "the Materials Project"}, {"formula": "BaI2", "space_group": "Pnma", "share_of_atoms": 0.3, "formation_energy_eV_per_atom": -2.096, "structure_is_from": "the Materials Project"}], "energy_above_that_mixture_meV_per_atom": 105}, "structure": {"cell": {"a": 8.497, "c": 20.708}, "sites": [["Ba", "3a", 0, 0, 0], ["Mn", "3a", 0, 0, 0.4953], ["In", "3a", 0, 0, 0.2868], ["In", "3a", 0, 0, 0.7959], ["I", "9b", 0.0248, 0.4045, 0.237], ["I", "9b", 0.0687, 0.687, 0.0752]], "relaxed_in": "r²SCAN+U+rVV10 (U = 1.7 eV on Mn)", "before_relaxation": {"source": "a calculated one from the Alexandria database", "space_group": "R3", "cell": {"a": 8.474, "c": 21.802}, "sites": [["Ba", "3a", 0, 0, 0], ["Mn", "3a", 0, 0, 0.4979], ["In", "3a", 0, 0, 0.2981], ["In", "3a", 0, 0, 0.8026], ["I", "9b", 0.0251, 0.4017, 0.2362], ["I", "9b", 0.0703, 0.6925, 0.0809]]}}, "notes_on_the_results": {"notes": ["Through its 6 I, Ba shares a face with 1 In, edges with 3 In, and corners with 6 Mn and 3 In. Through its 6 I, Mn shares a face with 1 In, edges with 3 In, and corners with 6 Ba and 3 In. Through its 6 I, In1 shares a face with 1 Mn, edges with 3 Ba, and corners with 3 Mn and 6 In (In–I–In 113 to 126°). Through its 6 I, In2 shares a face with 1 Ba, edges with 3 Mn, and corners with 3 Ba and 6 In (In–I–In 113 to 126°).", "The magnetic order is undecided, since the lowest states are too close to rank with confidence. The spins lie 8.5 Å or more apart and hardly couple, so they would be paramagnetic at all but the lowest temperatures.", "The gap depends on the order: in r²SCAN+U+rVV10 and on the same k-points, another state, with a net moment of 5.0 μB per formula unit, has a gap that is 0.06 eV narrower.", "Occupations of the d shells' natural orbitals, out of 1 for each spin, with U = 1.7 eV on Mn: Mn, majority 1.00 × 5 and minority 0.10 × 2, 0.02 × 3."]}, "run_times": {"relaxation_and_ground_state": ["The learned potential PET-OMat, first guess at the structure, which DFT may not use (10 atoms): 7 s on 4 vCPUs (AMD EPYC).", "Our DFT code, r²SCAN+U+rVV10 single point, 3 runs (10 atoms, spin-polarised): from 17 s (3×3×3 k-mesh, light settings) to 23 s (3×3×3 k-mesh) on 4 vCPUs (Intel Xeon), summing to 58 s.", "Our DFT code, r²SCAN+U+rVV10 single point, 3 runs (20 atoms, 16 k-points, spin-polarised, light settings): 9 to 23 s each on 16 vCPUs (Intel Xeon), summing to 47 s.", "Our DFT code, r²SCAN+U+rVV10 relaxation, 4 runs (spin-polarised): from 20 s (10 atoms, 98 k-points, 2 steps) to 83 s (20 atoms, 64 k-points, 2 steps) on 16 vCPUs (Intel Xeon), summing to 2.5 min.", "Our DFT code, r²SCAN+U+rVV10 single point with band energies, 4 runs (20 atoms, spin-polarised): from 25 s (12 k-points, bands at 15 k-points) to 6.7 min (64 k-points, bands at 95 k-points) on 16 vCPUs, summing to 10 min.", "Our DFT code, r²SCAN+U+rVV10+SOC single point with band energies (20 atoms, 12 k-points, bands at 15 k-points): 2.8 min on 16 vCPUs (Intel Xeon).", "Together these used 4.5 vCPU-hours."]}}